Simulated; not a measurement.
{"formula": "RaNpS3", "space_group": "Pnma", "property": "magnetic ground state among collinear orders", "method": {"name": "r²SCAN+rVV10", "program": "dft", "known_error": "On compounds of Ce, Yb and the actinides in our tests, it told rightly whether a magnet has a net moment or is an antiferromagnet in 29 of 41, and gave moments to 30 of 43 that have no magnetic order."}, "notes": ["The moments are spins alone, and a site's is that within a sphere whose radius is about 0.4 of its atom's shortest bond.", "A label such as S1 counts that element's sites, in the structure's order.", "The values with spin–orbit coupling rest on a further run, with no atom moved and the spins started along c. All the others leave it out. A small change in an actinide's spin doesn't show that the coupling matters little.", "Nearly all the compounds of Ra from which the hull is built are copies of like elements' compounds, so a missing competing phase is likelier than usual.", "A partly filled 5f shell has several states in r²SCAN, and a calculation can end in one that is up to 0.1 eV per atom above the lowest, with another gap and another ranking of the magnetic orders.", "The moments on neptunium are the spins alone, without the orbital moment, which opposes the spin and is usually as large or larger. The real moments on neptunium, and their order, may be quite different, or they may vanish.", "r²SCAN puts the filled 5f levels of neptunium too high and the empty ones too low, so the real gap may be much wider than r²SCAN's.", "With spin–orbit coupling a gap in r²SCAN+rVV10 is usually too narrow, so it needn't be nearer the real one than the gap without."], "caution": "Some of these results are doubtful; see the notes after them.", "structure": {"cell": {"a": 7.413, "b": 10.441, "c": 7.36}, "sites": [["Ra", "4c", 0.0417, 0.25, 0.4909], ["Np", "4a", 0, 0, 0], ["S", "4c", 0.4897, 0.25, 0.5697], ["S", "8d", 0.2119, 0.5369, 0.7121]], "relaxed_in": "r²SCAN+rVV10", "starting_structure": "a guess, made by putting other elements into another crystal's structure, with its cell estimated from like compounds, by learned potentials and a fit to DFT's volumes"}, "values": {"magnetic_order": "ferromagnetic", "kind_of_order_is_decided_in_this_method": false, "net_moment_μB_per_formula_unit": 3.0, "magnetisation_T": 0.25, "site_moments_μB": {"Np": 2.89, "S1": -0.06, "S2": -0.06}, "with_spin_orbit": {"sizes_of_spin_moments_μB": {"Np": 2.73}, "net_spin_moment_μB_per_formula_unit": 2.87}, "without_it_on_the_same_k_points": {"sizes_of_spin_moments_μB": {"Np": 2.89}, "net_spin_moment_μB_per_formula_unit": 3.0}, "list_of_orders": [{"order": "parallel spins", "energy_meV_per_magnetic_atom": 0}, {"order": "spins opposed in 1/6 of the Np–Np pairs at 5.22 Å, none at 7.36 Å and half at 7.39 Å", "energy_meV_per_magnetic_atom": 0.8}, {"order": "spins opposed in 1/3 of the Np–Np pairs at 5.22 Å, all at 7.36 Å and half at 7.39 Å", "energy_meV_per_magnetic_atom": 1.6}, {"order": "spins opposed in half of the Np–Np pairs at 5.22 Å, all at 7.36 Å and half at 7.39 Å", "energy_meV_per_magnetic_atom": 1.8}, {"order": "spins opposed in all of the Np–Np pairs at 5.22 Å, none at 7.36 Å and none at 7.39 Å", "energy_meV_per_magnetic_atom": 3.1}]}, "ground_state": {"method": "r²SCAN+rVV10", "program": "dft", "energy_above_hull_meV_per_atom": 0}, "notes_on_the_results": {"notes": ["By their coarse meshes of k-points, the list's energies can be several meV off.", "The magnetic order is undecided, since the lowest states are too close to rank with confidence. One of them has opposed spins and no net moment, and the values are for another. The pairs that S bridges at over 140° are Np–S–Np at 5.22 Å (156 to 158°).", "This is the lowest state found from 18 collinear starts. The list's distances and energies, per Np, are from rougher runs with fewer k-points, on the structure relaxed from parallel spins. With the full k-points, and relaxed only where that promised a gain, the best other state of short period (spins opposed in 1/3 of the pairs at 5.22 Å, none at 7.36 Å and all at 7.39 Å) lies 1.8 meV per Np higher. An order that turns over less often, as with two layers up and two down, or unevenly, as with one spin in four, lies closer to parallel spins, at +0.8 meV per Np with the full k-points, but isn't counted as the best other state. At least one more order whose period is longer than the shortest in its direction lies closer too, and isn't counted either. The gap depends on the order: in r²SCAN+rVV10 and on the same k-points, another state, with opposed spins and no net moment, has a gap that is 0.16 eV wider. In the rougher runs, an opposed order at +3.1 meV per Np has a gap in r²SCAN+rVV10 that is 0.48 eV wider than parallel spins'. The list leaves out further states, from +1.8 up."]}}